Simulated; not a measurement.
{"formula": "Rb2GeS3", "space_group": "C2/m", "property": "point defect", "of": {"defect": "interstitial Ge"}, "method": {"name": "r²SCAN+rVV10 supercell at one k-point, searched from several starting structures in PBEsol, corrected for its size, and set against HSE06's band edges", "program": "VASP 6.6.1, with our DFT code for the band edges and the permittivity, and pydefect 0.10.1 for the correction"}, "notes": ["Charges from +4 to 0 were calculated, in a supercell of 48 atoms whose images lie 11.8 Å apart. There, at one mean-value k-point, away from Γ, VASP relaxed 19 defect structures with PBEsol, and then, with r²SCAN+rVV10, the best at each charge that the defect held. A relaxation stops, often at its first step in the second functional, once it is predicted to gain under 4 meV more in the first or 8 meV in the second, and that gain is counted. One that runs out of steps may have up to 50 meV left. The size correction (after Kumagai and Oba) uses a static permittivity of 6.2 to 7.6 by axis.", "Each charge's spin was chosen at a k-point that splits degenerate levels, and in PBEsol unless another came close there, so a higher one may be the true one. Only its likeliest places were calculated, so a lower one may have been missed. Only the nearest neighbours are listed, so longer bonds may be left out.", "The remaining notes are on the crystal's structure and ground state.", "The gap in r²SCAN+rVV10 is typically 20 to 30% too narrow, by our tests."], "caution": "Some of these results are doubtful; see the notes after them.", "values": {"stable_charges": null, "transition_levels": null, "formation_energy_with_fermi_level_at_valence_band_top_eV": null, "formation_energy_with_fermi_level_in_mid_gap_eV": null}, "structure": {"cell": {"a": 13.328, "b": 6.864, "c": 9.581, "beta": 124.89}, "sites": [["Rb", "4i", 0.082, 0, 0.3626], ["Rb", "4i", 0.3059, 0, 0.1844], ["Ge", "4i", 0.3804, 0, 0.8144], ["S", "4g", 0, 0.2552, 0], ["S", "4i", 0.2035, 0, 0.7739], ["S", "4i", 0.3873, 0, 0.5949]], "relaxed_in": "r²SCAN+rVV10", "starting_structure": "a measured one from the Crystallography Open Database"}, "ground_state": {"method": "r²SCAN+rVV10", "program": "our DFT code", "energy_above_hull_meV_per_atom": 0, "magnetic_order": "none"}, "notes_on_the_results": {"notes": ["The band edges are HSE06's, by our DFT code, 3.4 eV apart. Aligned by the mean electrostatic potential, HSE06's valence-band top lies 0.43 eV below r²SCAN+rVV10's, and its conduction-band bottom 0.33 eV above r²SCAN+rVV10's, whose gap is 2.64 eV with the supercell's settings. Unless it is said below, a deep level stays put while those edges move, so its depth changes by that edge's shift.", "The defect's levels aren't settled, since at a charge of +4 and +3 the whole cell rearranged. Started from the same rearrangement, the perfect supercell gains nothing that matters in PBEsol, so the rearrangement is the defect's own, and reaches too far for this cell.", "The study goes on without counting those runs of the defect, so none of the numbers below is settled. As the Fermi level rises through the gap, the defect's charge goes from +2 to 0. (+2/0) lies 1.48 eV above the valence-band top and 1.91 eV below the conduction-band bottom. It takes more than one electron at once (negative U), and there the charge +1 lies 0.38 eV higher.", "At a charge of +2, it has 4 S at 2.48 to 2.91 Å. At a charge of 0, it has 2 S at 2.26 to 2.52 Å and 1 Ge at 2.37 Å, and one S atom has moved 1.2 Å away from it.", "Formation energy, not settled: 2.10 eV with the Fermi level in mid-gap (−0.86 eV at the valence-band top and 2.10 eV at the conduction-band bottom), under the conditions of growth that favour the defect most, with a chemical potential, counted from the element at 0 K, of 0.00 eV for Ge, in equilibrium with elemental Ge. Under the conditions that favour it least, it costs 1.87 eV more. Where the energy is below zero, the defect would form until it had moved the Fermi level.", "At a charge of +1 the defect can capture a hole from the valence-band top, which frees 1.86 eV. Its luminescence isn't settled, since its levels aren't, so these numbers are only for information. The atoms then move, by 8.5 amu^½ Å in mass-weighted distance, and give 0.54 eV to phonons, so the emission peaks at 1.32 eV. Of that relaxation, 0.19 eV is the correction for the cell's size, mostly for the ions' polarisation beyond it. The motion and its forces are only those within the cell. By the forces that set off that motion, the phonons' mean energy is 30 meV, and so the Huang–Rhys factor is 18. That makes the band 0.30 eV wide at half its height in the cold, and 0.42 eV at 300 K. The two states' parabolas cross 0.80 eV up, which is the classical barrier to capture without light. Any error in HSE06's gap passes into these energies. This capture is at the level (+2/+1), 1.86 eV above the valence-band top and 1.53 eV below the conduction-band bottom. That isn't among the levels above, since the state at a charge of +1 misses being stable by 0.38 eV where it comes nearest. In that state, with one unpaired electron and 62% of the atoms' spin on two Ge and one S, it has 3 S at 2.38 to 2.52 Å, and 3 S atoms have moved 0.6 to 0.7 Å towards it.", "At a charge of +4 and +3 at least one starting structure didn't settle, or rearranged the whole cell, and is left out. No run was made at a negative charge, since the search stops where PBEsol shows no level of the defect's own for more electrons, so such a state isn't ruled out.", "These further numbers aren't settled. States at a charge of +4 and +3 aren't counted, since the whole cell rearranged. If they are counted, then by r²SCAN+rVV10's own states, at +4, +3, +2, +1 and 0, the uncounted state at a charge of +4 misses being stable by 0.11 eV, and the uncounted state at a charge of +3 misses being stable by 0.04 eV.", "The remaining notes are on the crystal's structure and ground state.", "Learned potentials relaxed some other structures of this formula and put them higher, and DFT didn't calculate them, so one may still be lower."], "on_the_method": {"known_error": "This sort of defect wasn't checked systematically, but donors' levels deeper than 0.1 eV were 0.4 eV from measured ones on average, and anion vacancies' 0.6 eV; formation energies were 0.5 eV off for Schottky and Frenkel pairs, nearly all in halides, and a like calculation of neutral oxygen vacancies was 0.8 eV off."}}, "run_times": {"this_property": ["Our DFT code, r²SCAN single point, 2 runs (12 atoms): 7 s (30 k-points) and 13 s (108 k-points) on 4 vCPUs (AMD EPYC).", "Our DFT code, r²SCAN single point with band energies (12 atoms, 30 k-points, bands at 69 k-points): 7 s on 16 vCPUs (AMD EPYC).", "Our DFT code, r²SCAN single point with band energies (12 atoms, 30 k-points, bands at 11 k-points): 9 s on 4 vCPUs (AMD EPYC).", "Our DFT code, HSE06 single point with band energies (12 atoms, 30 k-points, bands at 2 k-points): 1.7 min on 16 vCPUs (Intel Xeon).", "Our DFT code, r²SCAN single point with band energies (12 atoms, 60 k-points, bands at 4 k-points): 12 s on 4 vCPUs (Intel Xeon).", "Our DFT code, r²SCAN DFPT Γ-point phonons, permittivity and Born charges with their ground state (12 atoms, 45 k-points, further k-points of its own for the field's response): 37 s on 16 vCPUs (Intel Xeon).", "pydefect, finite-size charge corrections, 23 runs: 2 to 3 s each on 4 vCPUs, summing to 47 s.", "Its runs, timed or not, include those on the perfect crystal, and any on an element, but not those behind its hull of competing phases."]}}